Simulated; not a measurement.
{"formula": "C26H12N4S2", "space_group": "P-1", "property": "effective masses", "method": {"name": "r²SCAN+rVV10 without spin–orbit coupling or phonons, as the bare bands' conductivity masses, averaged over each edge's carriers at 300 K", "program": "The DFT code and BoltzTraP2 26.3.1"}, "notes": ["A carrier's mass is the harmonic mean over directions.", "The distance to the next band is the least at one k-point, among the states within 0.1 eV of the edge.", "Values are capped at 50 mₑ. A heavier mass is only rough, and the interpolation's noise can make it far too light.", "Coordinates of k are in the reciprocal axes of the conventional cell."], "caution": "Some of these results are doubtful; see the notes after them.", "structure": {"cell": {"a": 6.933, "b": 7.709, "c": 9.007, "alpha": 80.96, "beta": 89.17, "gamma": 87.55}, "sites": [["C", "2i", 0.0085, 0.4435, 0.3583], ["C", "2i", 0.0448, 0.6707, 0.5193], ["C", "2i", 0.056, 0.619, 0.3733], ["C", "2i", 0.1131, 0.7369, 0.2484], ["C", "2i", 0.1335, 0.6903, 0.103], ["C", "2i", 0.1557, 0.9121, 0.2595], ["C", "2i", 0.3046, 0.0285, 0.7457], ["C", "2i", 0.3133, 0.1021, 0.8783], ["C", "2i", 0.3529, 0.1247, 0.6088], ["C", "2i", 0.3706, 0.2725, 0.8769], ["C", "2i", 0.4146, 0.2965, 0.6039], ["C", "2i", 0.4219, 0.3695, 0.7394], ["C", "2i", 0.4742, 0.4205, 0.4804], ["H", "2i", 0.0148, 0.4028, 0.2485], ["H", "2i", 0.0792, 0.8036, 0.5315], ["H", "2i", 0.2577, 0.8952, 0.7528], ["H", "2i", 0.2744, 0.0248, 0.9844], ["H", "2i", 0.3434, 0.0709, 0.5051], ["H", "2i", 0.3739, 0.3283, 0.9799], ["N", "2i", 0.1551, 0.6562, 0.9829], ["N", "2i", 0.1898, 0.0566, 0.2662], ["S", "2i", 0.5005, 0.5841, 0.7106]], "relaxed_in": "r²SCAN+rVV10", "starting_structure": "a measured one from the Crystallography Open Database"}, "values": {"electron_mass_mₑ": 2.2, "electron_masses_by_direction_mₑ": {"at 5° from the normal to the bc plane": 0.92, "at 5° from [01−1]": 3.5, "at 9° from [011]": "over 50"}, "electron_density_of_states_mass_mₑ": 3.8, "effective_density_of_conduction_states_at_300_K_per_cm3": 1.9e+20, "conduction_bottom_at": "zone-boundary point k = (0, 0.5, 0.5)", "distance_to_the_next_conduction_band_eV": 2.23, "hole_mass_mₑ": 3.5, "hole_masses_by_direction_mₑ": {"at 23° from [01−1]": 1.6, "at 14° from [011]": 4.6, "at 3° from the normal to the bc plane": "over 50"}, "hole_density_of_states_mass_mₑ": 4.6, "effective_density_of_valence_states_at_300_K_per_cm3": 2.5e+20, "valence_top_at": "Γ", "distance_to_the_next_valence_band_eV": 0.44}, "ground_state": {"method": "r²SCAN+rVV10", "program": "dft", "energy_above_hull_meV_per_atom": 312, "magnetic_order": "none"}, "notes_on_the_results": {"notes": ["Electrons, whose edge lies at the zone-boundary point k = (0, 0.5, 0.5): 0.92 mₑ at 5° from the normal to the bc plane, 3.46 at 5° from [01−1] and 190 at 9° from [011], with a harmonic mean of 2.18. Their density-of-states mass, with all bands and valleys, is 3.80 mₑ. At the edge's own wavevector, the next band lies 2.37 eV higher. Among the states within 0.1 eV of the edge, that vertical distance falls to about 2.23 eV.", "Holes, whose edge lies at Γ: 1.61 mₑ at 23° from [01−1], 4.61 at 14° from [011] and 60 at 3° from the normal to the bc plane, with a harmonic mean of 3.50. Their density-of-states mass, with all bands and valleys, is 4.65 mₑ. At the edge's own wavevector, the next band lies 0.48 eV lower. Among the states within 0.1 eV of the edge, that vertical distance falls to about 0.44 eV.", "The gap of these bands, 0.59 eV, is well under HSE06's with spin–orbit coupling, 1.01, so their edges may be other states than the real ones, or have other shapes.", "The remaining notes are on the crystal's structure and ground state.", "Its volume ends 7% smaller than in the measured structure from which it began. The calculation leaves out thermal and zero-point expansion.", "In our tests on crystals of molecules, so narrow a gap in r²SCAN+rVV10 was typically 25 to 40% narrower than HSE06's, which may itself be too narrow."], "on_the_method": {"known_error": "We have no test on crystals of molecules or on bands as narrow as its holes', whose masses depend strongly on the functional, and whose real carriers often hop as small polarons."}}, "run_times": {"this_property": ["r²SCAN+rVV10 single point with band energies, 5 runs (44 atoms, 54 k-points): from 15 s (bands at 61 k-points) to 34 s (bands at 320 k-points) on 16 vCPUs, summing to 2.3 min.", "BoltzTraP2, band interpolation and Boltzmann transport (44 atoms, 3 bands, 584 irreducible k-points): 4 s on 4 vCPUs (AMD EPYC).", "Together these used 37 vCPU-minutes."]}}